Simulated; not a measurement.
{"material": "amorphous H₄₂C₂₃N₁₈Si₁₇ at 2.080 g/cm³", "nominal_atomic_percent": {"C": 23.0, "H": 42.0, "N": 18.0, "Si": 17.0}, "how_its_cells_were_made": "Learned potentials (NEPs) cooled 6 melts of about 141 atoms (starting temperature 3800 to 4000 K) at 8.2 to 35 K/ps, at the stated density. Of several coolings of each, the amorphous one of lowest energy was annealed by the learned potential PET-MAD. The amorphous ones were 6 from NEP89. VASP, in r²SCAN+rVV10 without spin, then relaxed each glass's atoms at 0 K. Springs hindered gas molecules from forming while it was hot. The density is an input. So fast a quench leaves far more dangling bonds than a real film has, and the composition may really crystallise or unmix.", "remarks": ["Some of these results are doubtful; see the notes after them."], "cell": "Number 3 of 6. One cell's values scatter about the glass's.", "atoms_in_the_cell": {"C": 33, "H": 60, "N": 26, "Si": 24}, "structure": {"method": "A learned potential's quench, last relaxed in r²SCAN+rVV10 by our DFT code.", "cubic_cell_side_angstrom": 10.608, "positions_angstrom": {"C": [[1.29, 7.59, 5.91], [2.29, 10.51, 3.29], [5.3, 2.04, 6.51], [8.15, 8.0, 2.09], [7.27, 3.35, 3.85], [3.05, 8.04, 3.98], [7.31, 4.28, 0.14], [5.99, 6.76, 2.62], [3.51, 1.12, 8.15], [2.95, 4.16, 1.19], [4.83, 1.58, 0.49], [1.67, 4.69, 4.28], [6.84, 7.44, 1.74], [10.26, 4.22, 1.18], [1.76, 0.39, 1.96], [1.88, 3.53, 9.52], [3.43, 0.63, 3.93], [4.98, 1.3, 7.83], [9.05, 8.34, 7.05], [8.0, 6.03, 7.38], [7.81, 7.81, 9.13], [6.18, 6.48, 3.95], [2.64, 4.29, 10.35], [1.41, 6.0, 4.1], [8.41, 2.54, 3.26], [2.25, 7.04, 4.83], [0.19, 6.47, 3.4], [5.95, 2.99, 3.22], [5.13, 5.92, 4.85], [8.64, 7.29, 7.96], [2.21, 9.01, 3.17], [8.7, 8.46, 5.63], [5.1, 6.58, 6.27]], "H": [[0.21, 4.77, 0.42], [7.41, 4.43, 3.72], [5.94, 3.31, 2.18], [2.06, 1.42, 1.77], [9.73, 6.64, 10.59], [4.37, 2.47, 6.11], [10.0, 5.73, 3.42], [5.03, 6.47, 2.2], [0.38, 6.98, 5.93], [5.26, 6.34, 9.98], [6.34, 4.41, 10.28], [4.03, 4.19, 1.35], [3.52, 1.64, 3.5], [10.42, 7.41, 3.82], [0.43, 6.65, 2.35], [3.08, 2.12, 8.16], [2.98, 6.44, 5.36], [4.73, 3.74, 8.87], [3.02, 5.21, 9.93], [2.53, 5.01, 1.74], [8.56, 7.55, 3.0], [1.18, 8.68, 3.09], [9.47, 4.84, 1.58], [4.2, 6.0, 4.31], [9.25, 3.18, 2.99], [7.51, 6.95, 9.75], [6.5, 4.54, 6.06], [6.43, 7.71, 0.78], [5.34, 1.91, 8.66], [0.95, 8.61, 5.7], [6.89, 8.22, 8.75], [7.13, 6.74, 4.4], [1.33, 2.26, 0.34], [5.72, 1.41, 5.73], [9.51, 9.2, 7.52], [6.14, 6.67, 6.56], [5.09, 3.44, 3.72], [5.5, 2.29, 0.01], [7.22, 3.16, 4.91], [2.57, 3.26, 1.67], [4.71, 1.89, 1.52], [9.83, 3.33, 0.73], [7.53, 3.22, 0.24], [8.87, 4.48, 4.88], [3.35, 0.72, 5.01], [7.67, 6.22, 6.36], [8.44, 7.5, 5.18], [8.07, 4.73, 10.11], [2.29, 9.87, 6.26], [8.1, 2.11, 2.3], [3.43, 0.78, 9.18], [5.26, 4.85, 4.98], [5.82, 1.91, 3.24], [9.52, 8.88, 5.02], [2.65, 4.45, 4.71], [3.53, 7.39, 3.24], [7.32, 4.77, 1.11], [7.12, 5.79, 7.98], [3.85, 1.66, 0.03], [0.35, 3.94, 1.97]], "N": [[3.49, 8.43, 7.7], [9.75, 0.66, 0.04], [1.15, 10.28, 8.89], [8.26, 0.67, 5.77], [4.6, 9.69, 1.85], [10.49, 5.01, 8.09], [7.2, 10.53, 0.96], [7.94, 3.11, 7.49], [6.02, 9.48, 6.65], [7.6, 0.42, 8.61], [1.33, 3.27, 6.59], [2.64, 5.67, 7.63], [5.34, 9.64, 9.59], [8.58, 8.76, 9.93], [2.87, 8.75, 10.51], [9.63, 4.45, 5.55], [10.07, 1.53, 7.86], [4.73, 6.79, 9.24], [0.05, 1.86, 4.98], [1.21, 2.37, 9.95], [9.38, 10.55, 2.92], [4.14, 8.77, 4.67], [0.22, 8.94, 0.78], [1.01, 7.51, 8.91], [6.65, 9.98, 3.83], [5.18, 4.29, 8.15]], "Si": [[5.51, 10.46, 0.57], [10.54, 10.54, 1.53], [0.21, 1.08, 9.34], [4.14, 8.4, 9.35], [9.21, 1.2, 4.29], [4.87, 9.97, 3.58], [9.05, 4.49, 7.18], [0.68, 1.66, 6.61], [1.25, 8.9, 9.93], [4.39, 5.78, 7.82], [2.91, 9.49, 1.48], [1.51, 4.36, 7.89], [9.38, 8.01, 0.65], [6.01, 10.41, 8.16], [7.32, 9.8, 5.48], [10.21, 6.56, 8.78], [0.45, 3.59, 5.12], [8.43, 1.43, 7.4], [8.27, 10.46, 10.14], [2.1, 7.33, 7.55], [4.67, 8.39, 6.28], [7.8, 9.84, 2.47], [6.28, 3.52, 7.06], [2.12, 0.1, 7.44]]}}, "density": {"method": "It's an input.", "g_per_cm3": 2.08}, "pressure": {"method": "The static pressure at that density, in r²SCAN+rVV10 by our DFT code.", "known_error": "It was within 1.5 GPa of VASP's in 19 films. It depends on the quench, and isn't a prediction of a deposited film's stress.", "gpa": -0.4}, "thermal_conductivity": {"method": "Calculated by the harmonic theory of Allen and Feldman, in r²SCAN+rVV10 without spin, by our plane-wave PAW DFT code. That relaxed the cell's atoms again at its volume, to 0.003 eV/Å, and found its force constants by perturbation theory, at 500 eV and the k-point (¼, ¼, ¼). They were interpolated to 4×4×4 wavevectors. The long-ranged forces of the Born charges are left out in this cell, where the filled and empty levels at that k-point, which may be a defect's, lie within 0.5 eV, and the levels there are smeared by 0.05 eV. A mode's diffusivity sums its couplings to the others by the heat flux, and we gave that sum's delta function a Gaussian's standard deviation of 1.9 meV, which is four spacings of the lower half of the modes. The modes have Bose–Einstein statistics, and the structure is frozen at every temperature. Anharmonicity, the long free paths of sound waves, any electrons' heat and a film's interfaces are left out.", "known_error": "It failed its check, and can read far too low. For 17 films of silicon nitride, silicon and carbon at room temperature, it gave a median 0.7 of the measured value, and 0.4 to 1.0 for eight in ten. It told them apart no better than one constant does. Hydrogenated silicon came out at a third of the measured value, and a bulk diamond-like carbon at under a tenth. Three carbon films read 0.8 to 1.5 at room temperature, and 0.4 to 0.9 at 100 K.", "at_300_k_w_per_m_k": 0.875, "along_x_y_and_z_at_300_k_w_per_m_k": [0.969, 0.769, 0.886], "by_temperature_w_per_m_k": {"100 K": 0.377, "150 K": 0.568, "200 K": 0.705, "250 K": 0.803, "300 K": 0.875, "400 K": 0.968, "500 K": 1.02, "600 K": 1.06}}, "notes_on_the_results": {"remarks": ["The cells together hold free molecules, which a real film might lose: 2 C2H6, 3 CH4."]}, "run_times": ["r²SCAN+rVV10 relaxation, perturbation theory and Allen–Feldman sums in our DFT code (143 atoms): 798 s on 16 vCPUs (AMD EPYC)."]}